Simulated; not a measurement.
{"formula": "Ba(NH3)(BH4)2", "space_group": "Pnma", "property": "Bader charges", "method": {"name": "r²SCAN, with Bader's analysis of the density", "program": "our DFT code", "known_error": "In our tests on over 100 crystals, our DFT code's and VASP's mean charges of an element differed by 0.01 e in the median, and by about 0.3 e at most, in perchlorates, where our DFT code's match a calculation with all the electrons."}, "notes": ["Sites are numbered by element in the order of the structure's list, and are given only where an element's atoms differ by 0.05 e or more.", "A Bader charge is not an oxidation state: in a salt it's usually smaller, and in an alloy it also counts how the atoms share the space.", "Our own script averages the atoms' charges, and gives any maximum of the density on a bond between two like atoms of a non-metal or metalloid to those atoms.", "The remaining notes are on the crystal's structure and ground state.", "The gap in r²SCAN is typically 20 to 30% too narrow, by our tests."], "caution": "The crystal's structure or ground state is in some doubt; see the notes after the results.", "structure": {"cell": {"a": 12.733, "b": 5.007, "c": 9.178}, "sites": [["Ba", "4c", 0.1598, 0.25, 0.073], ["B", "4c", 0.228, 0.25, 0.3921], ["B", "4c", 0.4737, 0.25, 0.6603], ["N", "4c", 0.3813, 0.25, 0.0568], ["H", "4c", 0.1334, 0.25, 0.3718], ["H", "4c", 0.244, 0.25, 0.5233], ["H", "4c", 0.3921, 0.25, 0.7296], ["H", "4c", 0.4032, 0.25, 0.9504], ["H", "4c", 0.4503, 0.25, 0.5306], ["H", "8d", 0.0248, 0.0498, 0.8136], ["H", "8d", 0.0852, 0.5877, 0.6039], ["H", "8d", 0.2328, 0.5518, 0.835]], "relaxed_in": "r²SCAN", "starting_structure": "a measured one from the Crystallography Open Database"}, "values": {"mean_charges_e": {"Ba": 1.63, "B": 1.77, "N": -1.17, "H": -0.36}, "charges_of_unlike_sites_e": {"H1": -0.64, "H2": -0.66, "H3": -0.64, "H4": 0.4, "H5": -0.66, "H6": -0.64, "H7": 0.39, "H8": -0.65}, "mean_basin_volumes_Å3": {"Ba": 25.5, "B": 3.6, "N": 17.2, "H": 8.7}}, "ground_state": {"method": "r²SCAN", "program": "our DFT code", "energy_above_hull_meV_per_atom": 0, "magnetic_order": "none"}, "notes_on_the_results": {"notes": ["The remaining notes are on the crystal's structure and ground state.", "Its volume ends 5% smaller than in the measured structure from which it began, which is beyond the usual error.", "The crystal's relaxation began in space group P2_12_12_1 with 60 atoms in the primitive cell, and ended within 0.03 Å of the higher symmetry of space group Pnma."]}, "run_times": {"this_property": ["Our DFT code, r²SCAN single point with Bader charges (60 atoms, 72 k-points): 25 s on 16 vCPUs (AMD EPYC)."]}}